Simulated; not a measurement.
{"formula": "YSc3", "space_group": "P6_3/mmc", "property": "a calculation that gave no result", "of": {"calculation": "magnetocrystalline anisotropy", "settings": {"functional": "r2SCAN", "self-consistent": false}}, "method": {"name": "magnetocrystalline anisotropy, for the crystal as relaxed in r²SCAN", "program": "dft"}, "notes": ["The remaining notes are on the crystal's structure and ground state.", "r²SCAN can give a metal moments that are too large, or that the real one lacks, and can choose the wrong order."], "structure": {"cell": {"a": 6.766, "c": 5.459}, "sites": [["Y", "2c", "1/3", "2/3", 0.25], ["Sc", "6h", 0.8378, 0.6756, 0.25]], "relaxed_in": "r²SCAN", "starting_structure": "a calculated one from the Alexandria database"}, "ground_state": {"method": "r²SCAN", "program": "dft", "energy_above_hull_meV_per_atom": 23, "magnetic_order": "ferromagnetic"}, "notes_on_the_results": {"notes": ["The anisotropy is not settled, since the spins' response to spin–orbit coupling could not be solved."]}, "run_times": {"this_calculation": ["r²SCAN single point with force-theorem magnetic anisotropy, stopped by an error (8 atoms, 252 k-points, spin-polarised): 22 s on 16 vCPUs (AMD EPYC)."]}}